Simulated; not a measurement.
{"step": "H in the O vacancy → the vacancy + H on a nearby anion, in a cell of charge +1", "site": "a vacancy of O", "place": "1.5 Å into the amorphous HfO₂ from interface 2, amorphous InGaZnO₄ over amorphous HfO₂", "stack": "amorphous HfO₂ on amorphous InGaZnO₄", "series": ["the reactions of one O vacancy (at O111, a vacancy of O) in a stack of amorphous HfO₂ on amorphous InGaZnO₄, by the reagent", "the step H in the O vacancy → the vacancy + H on a nearby anion, in a cell of charge +1, at the O vacancy of amorphous HfO₂ in a stack of amorphous HfO₂ on amorphous InGaZnO₄, by its depth at interface 2, amorphous InGaZnO₄ over amorphous HfO₂", "H in the O vacancy → the vacancy + H on a nearby anion, in a cell of charge +1, at the vacancy that O111 leaves in a stack of amorphous HfO₂ on amorphous InGa₃Zn₂O₈, and in stacks made from the same glass, by the channel's share of In among In and Ga"], "model": "The clean cell has 260 atoms and is 11.0 × 11.0 Å in the plane. It repeats 14 Å of amorphous InGaZnO₄ and 12 Å of amorphous HfO₂, with no vacuum. The periodic stack has 14 Å of amorphous InGaZnO₄ and 12 Å of amorphous HfO₂, with two abrupt interfaces and no hydrogen. Both glasses were melted and quenched together, with walls to keep their cations from mixing, on the learned potential NEP89, and then annealed on the learned potential PET-MAD, while a restraint kept the layers from polarising along the normal. This one was chosen from 8 that r²SCAN relaxed, by their energies, gaps, built-in fields and odd coordinations. r²SCAN aged it by keeping whichever of 280 local disturbances lowered it, and relaxed its atoms and its period at a fixed area. It is one model of many possible local structures.", "method": "Plane-wave PAW DFT in our DFT code, with waves that fade out about a cutoff of 510 eV and end at 561, the one k-point (¼, ¼, ¼) and 0.01 eV of Gaussian smearing. A model of springs sketched routes for this step, with its possible partners and the sides from which they meet. A learned potential followed those, and proposed 4 routes. The meta-GGA r²SCAN took a single point at each one's top, and relaxed the ends of the lowest 2, with all atoms free in a fixed lattice. It ran a climbing-image nudged elastic band of five inner images on 1 of them. The screened hybrid HSE06 then relaxed that route's ends and band again. The values in the double range-separated hybrid HISS are single points on HSE06's structures. A charge's periodic images are removed by this study's own solution of Komsa and Pasquarello's model for layered dielectrics. A band edge is the bulk's in the same functional, lined up by the potential in its layer. Every functional's start, top and end were solved with a search for lower electronic states. This is one step at one site of one model, and another mechanism can be lower. The energies have no vibrations, tunnelling or temperature.", "known_errors": "Against 10 measured activation energies of H₂'s reaction with dangling bonds and of the H's loss, with zero-point terms, HSE06 was 0.35 eV off on average (16% of their size). That missed our marks, but beat predicting no change between like cases. The others' mean misses were: HISS 0.36 eV (17%), r²SCAN 0.39 eV (18%). At the Si and Ge of a channel, its barriers counted from H₂ in the gas were on average 0.33 eV too low (21%), and its energies to free an H atom 0.48 eV too high (18%). Some of the measured barriers count from H₂ dissolved in the oxide, which could move that first error by 0.1 eV (6%) either way. Those are all in Si, SiGe, SiC or SiO₂, and no other material's, passivant's or step's energy was checked. In 162 cases drawn at random, a wider search from another seed found a top over 0.1 eV lower in r²SCAN for 11, by up to 1.05 eV (65% of its barrier). In 124 cases, VASP's r²SCAN barrier on the same structures differed by 0.01 eV on average (0.9%).", "notes": ["The two paths differ in whether Ga10–O107 changes, so some of the functionals' spread may come from that."], "conventions": "The reaction energy is the end's less the start's. Each is this route's own local minimum, with the reactants or the products side by side, and their lowest form can lie well under it. Atoms keep their numbers in the clean stack, but for added ones and the site's own H, which follow those, and z runs across the layers. Each near atom is given in one periodic image, so a bond may cross the cell's edge. An IAO charge is an atom's charge in our DFT code's intrinsic atomic orbitals. This thin cell's gap is wider than the bulk's, so it can hold a carrier on atoms that it would leave in a thick layer.", "bonds_in_HSE06": {"broken": ["Ga10–O107", "In31–O207", "In31–H261", "Hf150–O258", "Hf151–H261", "Hf158–O241"], "formed": ["Hf157–O258", "O205–H261"]}, "barrier_eV": {"HSE06": 1.08, "HISS": 1.27, "r²SCAN": 1.03}, "reverse_barrier_eV": {"HSE06": 0.92, "HISS": 1.0, "r²SCAN": 0.79}, "reaction_energy_eV": {"HSE06": 0.16, "HISS": 0.27, "r²SCAN": 0.24}, "agreement_of_the_functionals": {"spread_of_the_barrier": "0.24 eV, or 22% of HSE06's barrier", "all_give_the_reaction_energy_one_sign": true}, "paths": {"HSE06": {"distance_along_it_angstrom": [0.0, 0.65, 1.27, 1.95, 2.63, 3.12, 3.66], "uncorrected_energy_eV": [0.0, 0.07, 0.06, 0.28, 1.07, 0.28, 0.14], "lengths_angstrom": {"Ga10–O107": [2.3, 2.37, 2.43, 2.48, 2.51, 2.54, 2.6], "In31–O207": [2.27, 2.3, 2.3, 2.37, 2.46, 2.55, 2.61], "In31–H261": [1.79, 1.78, 1.76, 1.77, 2.02, 2.41, 2.61], "Hf150–O258": [2.24, 2.63, 3.07, 3.05, 3.08, 3.09, 3.05], "Hf151–H261": [2.16, 2.17, 2.18, 2.4, 2.72, 2.94, 3.18], "Hf157–O258": [3.33, 2.97, 2.53, 2.5, 2.38, 2.22, 2.16], "Hf157–H261": [3.07, 3.2, 3.34, 3.11, 2.77, 2.68, 2.72], "Hf158–O241": [2.54, 2.74, 2.92, 2.96, 2.97, 2.97, 2.95], "O205–H261": [2.57, 2.62, 2.67, 2.26, 1.45, 0.99, 0.98]}}, "r²SCAN": {"distance_along_it_angstrom": [0.0, 0.73, 1.32, 2.14, 2.69, 3.18, 3.68], "uncorrected_energy_eV": [0.0, 0.05, 0.02, 0.38, 1.02, 0.34, 0.22], "lengths_angstrom": {"In31–O207": [2.27, 2.31, 2.31, 2.39, 2.47, 2.55, 2.61], "In31–H261": [1.8, 1.77, 1.76, 1.78, 2.02, 2.41, 2.6], "Hf150–O258": [2.26, 2.71, 3.1, 3.07, 3.09, 3.1, 3.05], "Hf151–H261": [2.15, 2.17, 2.18, 2.5, 2.75, 2.97, 3.18], "Hf157–O258": [3.3, 2.88, 2.47, 2.44, 2.34, 2.2, 2.15], "Hf157–H261": [3.07, 3.22, 3.35, 3.02, 2.76, 2.68, 2.73], "Hf158–O241": [2.56, 2.77, 2.93, 2.97, 2.97, 2.96, 2.94], "O205–H261": [2.57, 2.62, 2.68, 2.12, 1.45, 1.0, 0.98]}}}, "hydrogen's_vibrations_in_r²SCAN": {"moving_atoms_with_all_others_held": ["H261"], "harmonic_modes_per_cm": {"start": [672, 888, 1601], "top": ["1138i", 933, 961], "end": [710, 887, 3258]}, "zero_point_energy_to_add_eV": {"barrier": {"H": -0.078, "D": -0.056}, "reverse_barrier": {"H": -0.183, "D": -0.13}, "reaction_energy": {"H": 0.105, "D": 0.074}}}, "rates": {"about": "Estimates as (kT/h) exp(−barrier/kT), with any zero-point term above, and with no entropy or tunnelling. They are for atoms that already lie as at that end, so the supply of a reactant isn't in them. A barrier under 0.15 eV has none, nor has a path with no top between its ends, or an end that is held or that lies over a dip. The isotope ratio is from the harmonic partition functions of the modes above. An error of 0.1 eV is a factor of 18 at 125 °C, and of 6 at 400 °C.", "forward at 125 °C": {"log10_per_second": {"HSE06": 0.2, "HISS": -2.2, "r²SCAN": 0.9}, "spread_in_decades": 3.1, "rate_over_that_with_D_for_every_moving_H": 2.1}, "forward at 400 °C": {"log10_per_second": {"HSE06": 5.6, "HISS": 4.2, "r²SCAN": 6.0}, "spread_in_decades": 1.8, "rate_over_that_with_D_for_every_moving_H": 1.7}, "reverse at 125 °C": {"log10_per_second": {"HSE06": 3.6, "HISS": 2.6, "r²SCAN": 5.2}, "spread_in_decades": 2.6, "rate_over_that_with_D_for_every_moving_H": 5.0}, "reverse at 400 °C": {"log10_per_second": {"HSE06": 7.6, "HISS": 7.0, "r²SCAN": 8.6}, "spread_in_decades": 1.6, "rate_over_that_with_D_for_every_moving_H": 2.7}}, "electrons_in_HSE06": {"gap of amorphous InGaZnO₄, eV": 2.62, "start": {"iao_charges": {"H261": -0.23, "In31": 1.04, "Hf152": 1.56, "Hf151": 1.48, "Hf157": 1.57, "O205": -0.77}}, "top": {"iao_charges": {"H261": 0.1, "In31": 0.7, "Hf152": 1.54, "Hf151": 1.5, "Hf157": 1.6, "O205": -0.81}, "localised orbitals over the valence edge of amorphous InGaZnO₄": [{"eV": 1.07, "spin": "both", "filling": 1.0, "largest_shares": {"H261": 0.24, "O205": 0.2, "In31": 0.17, "O207": 0.05}}]}, "end": {"iao_charges": {"H261": 0.35, "In31": 0.45, "Hf152": 1.53, "Hf151": 1.47, "Hf157": 1.6, "O205": -0.79}, "localised orbitals over the valence edge of amorphous InGaZnO₄": [{"eV": 1.67, "spin": "both", "filling": 1.0, "largest_shares": {"In31": 0.36, "H261": 0.12, "Hf151": 0.07, "O207": 0.06}}]}}, "ends_in_HSE06": {"start": [{"atom": "H261", "bonds_angstrom": {"In31": 1.795, "Hf151": 2.162}, "bond_angles_degrees": [122.3]}, {"atom": "In31", "bonds_angstrom": {"H261": 1.795, "O62": 2.062, "O75": 2.129, "O233": 2.135, "O207": 2.267}}, {"atom": "Hf152", "bonds_angstrom": {"O67": 2.018, "O233": 2.024, "O224": 2.057, "O192": 2.12, "O107": 2.147, "O231": 2.176}}, {"atom": "Hf151", "bonds_angstrom": {"O106": 1.979, "O200": 2.017, "O100": 2.045, "O61": 2.095, "H261": 2.162, "O192": 2.186}}, {"atom": "Hf157", "bonds_angstrom": {"O205": 1.972, "O86": 1.99, "O138": 2.007, "O224": 2.067, "O71": 2.148}}, {"atom": "O205", "bonds_angstrom": {"Hf157": 1.972, "Hf154": 2.119, "Hf175": 2.281}, "bond_angles_degrees": [109.0, 109.7, 124.8]}], "end": [{"atom": "H261", "bonds_angstrom": {"O205": 0.976}}, {"atom": "In31", "bonds_angstrom": {"O62": 2.17, "O233": 2.24, "O75": 2.283, "Hf151": 3.214}, "bond_angles_degrees": [67.9, 92.7, 93.9, 99.5, 99.7, 164.4]}, {"atom": "Hf152", "bonds_angstrom": {"O233": 2.004, "O224": 2.034, "O67": 2.041, "O192": 2.107, "O231": 2.139, "O107": 2.177}}, {"atom": "Hf151", "bonds_angstrom": {"O106": 1.979, "O200": 2.032, "O61": 2.075, "O100": 2.119, "O192": 2.188, "In31": 3.214}}, {"atom": "Hf157", "bonds_angstrom": {"O86": 1.985, "O224": 2.039, "O138": 2.046, "O71": 2.159, "O258": 2.16, "O205": 2.304}}, {"atom": "O205", "bonds_angstrom": {"H261": 0.976, "Hf154": 2.217, "Hf157": 2.304, "Hf175": 2.538}, "bond_angles_degrees": [98.8, 102.1, 105.0, 109.0, 115.8, 126.5]}]}, "near_atoms_in_HSE06_angstrom": {"start": {"H261": [-0.53, 0.27, 0.64], "O205": [0.56, -0.5, -1.56], "In31": [0.29, 0.36, 2.23], "O244": [2.49, 0.26, 0.24], "Hf151": [-2.15, 1.59, 0.09], "Hf157": [0.05, -2.3, -0.93], "O200": [-2.3, 0.5, -1.6], "O224": [-1.47, -2.74, 0.39], "Hf154": [-0.69, 0.08, -3.16], "O86": [1.49, -2.74, 0.37], "O207": [0.95, 2.5, 1.87], "O192": [-3.05, 0.26, 1.58], "O233": [-1.05, -1.14, 2.97], "Hf175": [2.69, 0.17, -1.99], "O100": [-0.92, 2.94, -0.82], "O71": [-1.31, -2.07, -2.57], "O183": [2.52, 2.19, -1.43], "O61": [-1.66, 2.87, 1.67], "Hf152": [-2.59, -1.79, 1.84], "O217": [1.44, 0.86, -3.58], "Hf150": [-0.22, 4.11, 0.73], "O208": [3.65, -1.63, -1.17], "O138": [1.07, -3.23, -2.39], "O241": [-0.96, 2.12, -3.65], "O140": [0.19, -1.24, -4.57], "O131": [2.77, -1.44, -3.59], "O258": [-1.03, -5.45, -0.79], "Ga10": [-0.81, -2.22, 4.45], "O107": [-2.06, -3.51, 3.01], "Hf165": [-0.11, -3.25, -4.01], "Hf158": [-1.09, 4.34, -2.41]}, "top, those over 0.1 Å from the start": {"H261": [0.0, 0.0, 0.0], "O205": [0.34, -0.58, -1.28], "In31": [0.18, 0.25, 2.0], "O244": [2.59, 0.26, 0.2], "Hf151": [-2.13, 1.69, 0.12], "Hf157": [-0.05, -2.61, -0.92], "O224": [-1.52, -2.65, 0.5], "O207": [1.05, 2.55, 1.91], "O233": [-1.13, -1.18, 3.03], "Hf175": [2.8, 0.19, -2.0], "O100": [-1.0, 3.24, -0.72], "O61": [-1.57, 2.8, 1.79], "Hf152": [-2.68, -1.75, 1.9], "O217": [1.42, 0.82, -3.46], "Hf150": [-0.05, 4.01, 0.91], "O138": [1.11, -3.22, -2.49], "O241": [-0.91, 2.03, -3.68], "O258": [-1.01, -4.79, -1.01], "O107": [-2.17, -3.61, 2.91], "Hf165": [-0.08, -3.18, -4.08], "Hf158": [-1.08, 4.67, -2.32]}, "end, those over 0.1 Å from the start": {"H261": [0.39, -0.15, -0.59], "O205": [0.51, -0.64, -1.42], "In31": [0.11, 0.23, 1.98], "O244": [2.57, 0.25, 0.18], "Hf151": [-2.11, 1.68, 0.16], "Hf157": [-0.08, -2.81, -0.93], "O200": [-2.2, 0.59, -1.55], "O224": [-1.52, -2.66, 0.51], "O207": [1.08, 2.65, 1.94], "O233": [-1.21, -1.16, 3.14], "Hf175": [2.84, 0.19, -2.03], "O100": [-0.99, 3.25, -0.72], "O61": [-1.58, 2.83, 1.81], "Hf152": [-2.68, -1.74, 1.9], "Hf150": [-0.05, 4.03, 0.92], "O138": [1.13, -3.24, -2.52], "O241": [-0.89, 2.05, -3.7], "O258": [-0.96, -4.78, -1.0], "Ga10": [-0.82, -2.22, 4.57], "O107": [-2.21, -3.62, 2.88], "Hf165": [-0.06, -3.17, -4.1], "Hf158": [-1.06, 4.65, -2.32]}}, "run_times": ["r²SCAN relaxation in our DFT code (260 atoms): 120 s on 16 vCPUs (AMD EPYC).", "r²SCAN single point with a search for lower states in our DFT code, 4 runs (260 atoms): 162 to 365 s each on 32 vCPUs (AMD EPYC, Intel Xeon).", "sketches of the reaction's routes from a model of springs: 4 s on 2 vCPUs (AMD EPYC).", "searches for saddles and their ends with a learned potential, and not DFT (260 atoms): 27 s on one shared H100.", "r²SCAN single point in our DFT code, 4 runs (260 atoms): 87 to 184 s each on 16 vCPUs (AMD EPYC, Intel Xeon).", "r²SCAN relaxation of a reaction's end in our DFT code, 4 runs (260 atoms): 132 to 203 s each on 16 vCPUs (AMD EPYC, Intel Xeon).", "r²SCAN elastic band in our DFT code (260 atoms): 1,156 s on 32 vCPUs (Intel Xeon).", "HSE06 relaxation in our DFT code (260 atoms): 395 s on 32 vCPUs (AMD EPYC).", "HSE06 single point with a search for lower states in our DFT code (260 atoms): 70 s on one H100.", "HSE06 relaxation of a reaction's end in our DFT code, 2 runs (260 atoms): 25 to 36 s each on one H200.", "HSE06 elastic band in our DFT code (260 atoms): 121 s on one H200.", "HSE06 single point with a search for lower states in our DFT code, 3 runs (260 atoms): 61 to 75 s each on one H200.", "HISS single point with a search for lower states in our DFT code, 4 runs (260 atoms): 88 to 120 s each on one H200.", "r²SCAN displacements of hydrogen in our DFT code, 3 runs (260 atoms): 245 to 398 s each on 16 vCPUs (AMD EPYC, Intel Xeon)."]}